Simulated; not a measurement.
{"formula": "HfN", "space_group": "Fm-3m", "property": "the elastic constants, and the bulk, shear and Young's moduli", "method": {"name": "small strains, starting from the crystal as relaxed in LDA", "program": "our DFT code", "run_in": "LDA", "as_run": ["Our DFT code strained the relaxed crystal, in LDA."], "in_general": "The cell is strained slightly along each independent direction, its atoms are relaxed, and the elastic constants are read from the stresses, in the ground state's own method and magnetic order. The moduli are Hill's means for a dense polycrystal at 0 K. They say how a perfect crystal gives at first, and nothing of when it yields or breaks. Our DFT code, VASP or ABINIT gives the forces and stresses, and our own scripts fit the constants to them. Outside our DFT code they also relax the atoms, and they correct VASP's stress for its cutoff."}, "notes": ["Our DFT code strained the relaxed crystal, in LDA."], "values": {"bulk_modulus_in_GPa": 304, "shear_modulus_in_GPa": 174, "Young's_modulus_in_GPa": 439}, "structure": {"cell": {"a": 4.468}, "sites": [["Hf", "4a", 0, 0, 0], ["N", "4b", 0.5, 0.5, 0.5]], "relaxed_in": "LDA", "starting_structure": "a measured one from the Crystallography Open Database"}, "notes_on_the_results": {"notes": ["Elastic constants in GPa (atoms relaxed under strains of about 2%): C₁₁ = 677, C₁₂ = 117, C₄₄ = 126.", "A polycrystal, by Hill's mean: bulk modulus 304 GPa, shear modulus 174 GPa, Young's modulus 439 GPa, Poisson's ratio 0.26."]}, "run_times": {"this_calculation": ["Our DFT code, LDA relaxation in a fixed cell for the elastic constants, 2 runs (2 atoms, 26×26×26 k-mesh, 1 step): 12 to 13 s each on 16 vCPUs (Intel Xeon)."]}}